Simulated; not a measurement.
{"formula": "FrCoTaO2F4", "space_group": "C2", "property": "relaxed structure and formation energy", "method": {"name": "r²SCAN+U (U = 2.3 eV on Co)", "program": "dft", "known_error": "On oxides and halides with a U in our tests, it missed measured formation enthalpies by 0.03 eV per atom and volumes by 1% on average."}, "notes": ["DFT took every step of the relaxation. No distortion of lower symmetry was looked for, except any that an order of spins or orbitals brings, so the crystal may be unstable against one.", "The values with spin–orbit coupling rest on a further run, with no atom moved and the spins started along c. All the others leave it out.", "The hull is built from a list of measured and predicted phases of these elements, in the same method. Most of those were relaxed by a learned potential and then loosely by DFT, which in a few left the potential's cell as it was.", "The energies of the metals with a U, and of O₂, F₂ and Cl₂, each have a shift that is fitted to measured formation enthalpies.", "In our tests on fluorides of Cr and Co, the method favoured the metal's higher valence by about 0.2 eV per metal atom, which bears on the energy above the hull.", "A label such as Fr1 counts that element's sites, in the structure's order.", "Our list of phases has no other structure of this formula, so none was compared.", "Nearly all the compounds of Fr from which the hull is built are copies of like elements' compounds, so a missing competing phase is likelier than usual.", "Francium has no stable isotope, so this crystal is radioactive.", "Its gap is called direct or indirect in the zone of the magnetic cell, which is twice as large as the crystal's primitive cell and folds its bands.", "In our tests on five chlorides and bromides, the gap in r²SCAN with a U was up to 1.5 eV too narrow. We have tested no fluoride, whose gap may be several eV too narrow.", "r²SCAN+U can choose the wrong magnetic order, or give one to a crystal that really has none."], "caution": "Some of these results are doubtful; see the notes after them.", "structure": {"cell": {"a": 10.497, "b": 10.764, "c": 7.429, "beta": 134.69}, "sites": [["Fr", "2a", 0, 0, 0], ["Fr", "2b", 0, 0.247, 0.5], ["Co", "4c", 0.2486, 0.3831, 0.2509], ["Ta", "4c", 0.016, 0.6241, 0.2593], ["O", "2a", 0, 0.6913, 0], ["O", "2b", 0, 0.5943, 0.5], ["O", "4c", 0.1755, 0.5039, 0.3684], ["F", "2a", 0, 0.3083, 0], ["F", "2b", 0, 0.9501, 0.5], ["F", "4c", 0.1804, 0.7633, 0.8817], ["F", "4c", 0.1965, 0.7543, 0.4897], ["F", "4c", 0.1989, 0.5192, 0.9958]], "relaxed_in": "r²SCAN+U (U = 2.3 eV on Co)", "before_relaxation": {"source": "a guess, made by putting other elements into another crystal's structure, with its cell estimated from like compounds, by learned potentials and a fit to DFT's volumes", "space_group": "C2", "cell": {"a": 10.421, "b": 10.805, "c": 7.461, "beta": 134.16}, "sites": [["Fr", "2a", 0, 0, 0], ["Fr", "2b", 0, 0.2402, 0.5], ["Co", "4c", 0.2473, 0.3833, 0.2484], ["Ta", "4c", 0.0152, 0.6255, 0.2577], ["O", "2a", 0, 0.6954, 0], ["O", "2b", 0, 0.596, 0.5], ["O", "4c", 0.1729, 0.502, 0.3599], ["F", "2a", 0, 0.3063, 0], ["F", "2b", 0, 0.9494, 0.5], ["F", "4c", 0.1825, 0.7652, 0.8834], ["F", "4c", 0.1992, 0.7551, 0.4892], ["F", "4c", 0.2024, 0.5208, 0.9956]]}}, "values": {"formation_energy_eV_per_atom": -2.962, "energy_above_hull_meV_per_atom": 0, "band_gap_eV": 3.55, "gap_is_direct": false, "least_direct_gap_eV": 3.57, "density_g_per_cm3": 6.35, "volume_Å3_per_atom": 16.58, "magnetic_order": "antiferromagnetic", "kind_of_order_is_decided_in_this_method": true, "net_moment_μB_per_formula_unit": 0.0, "formation_energy_with_spin_orbit_eV_per_atom": -2.96, "band_gap_with_spin_orbit_eV": 3.5, "dimensions_of_bonding": 3, "is_polar": true, "nearest_neighbours_Å": {"Ta–O": 1.8, "Ta–F": 1.98, "Co–O": 2.0, "Co–F": 2.01, "Fr–F": 3.13}, "neighbours": {"Fr1": "9 F at 3.15 to 3.75 Å and 3 O (1 at 3.32 and 2 at 3.34 Å) [2 more O at 3.87 Å]", "Fr2": "9 F at 3.13 to 3.77 Å and 7 O at 3.74 to 3.84 Å [2 more F at 3.96 Å]", "Co": "1 O at 2.00 Å and 5 F at 2.01 to 2.15 Å [CoOF₅ octahedron, angles 85 to 96°]", "Ta": "3 O (1 at 1.80, 1 at 1.94 and 1 at 1.95 Å) and 3 F (1 at 1.98, 1 at 1.99 and 1 at 2.13 Å) [TaO₃F₃ octahedron, uneven bonds, angles 83 to 97°]", "O1": "2 Ta at 1.95 Å (137° apart) and 1 Fr at 3.32 Å", "O2": "2 Ta at 1.94 Å (161° apart) and 1 Fr at 3.74 Å", "O3": "1 Ta at 1.80 Å, 1 Co at 2.00 Å (Ta–O–Co 143°) and 3 Fr (1 at 3.34, 1 at 3.81 and 1 at 3.84 Å)", "F1 and F2": "2 Co at 2.01 to 2.02 Å (133 to 138° apart) and 1 Fr at 3.20 to 3.32 Å", "F3": "1 Co at 2.05 Å, 1 Ta at 2.13 Å (Co–F–Ta 139°) and 2 Fr at 3.27 and 3.63 Å", "F4 and F5": "1 Ta at 1.98 to 1.99 Å, 1 Co at 2.10 to 2.15 Å (Ta–F–Co 130 to 138°) and 2 Fr (1 at 3.13 to 3.15 and 1 at 3.66 to 3.73 Å)"}, "shortest_distances_of_other_pairs_Å": {"Co–Ta": 3.59, "Ta–Ta": 3.62, "Co–Co": 3.71}, "lowest_mixture_of_other_formulas": [{"formula": "Fr2TaOF5", "space_group": "I4mm", "share_of_atoms": 0.5, "formation_energy_eV_per_atom": -3.319, "structure_is_by_analogy": true}, {"formula": "CoF2", "space_group": "P4_2/mnm", "share_of_atoms": 0.25, "formation_energy_eV_per_atom": -2.363, "structure_is_from": "the Materials Project"}, {"formula": "CoTa2O6", "space_group": "P4_2/mnm", "share_of_atoms": 0.25, "formation_energy_eV_per_atom": -2.814}], "energy_above_that_mixture_meV_per_atom": -9}, "notes_on_the_results": {"notes": ["Through its 1 O and 5 F, Co shares corners with 2 Co (Co–F–Co 133 to 138°) and 4 Ta. Through its 3 O and 3 F, Ta shares corners with 4 Co and 2 Ta (Ta–O–Ta 137 to 161°). That count leaves out Fr.", "The formation energy is relative to bcc Fr (a calculated form, as the solid has never been made), Co's fitted energy, bcc Ta, O₂'s fitted energy and F₂'s fitted energy.", "The relaxed crystal is itself among the listed phases, one built by analogy with a form of CsCoTaO₂F₄.", "Occupations of the d shells' natural orbitals, out of 1 for each spin, with U = 2.3 eV on Co: Co, majority 1.00 × 3, 0.99 × 2 and minority 1.00, 0.99, 0.11, 0.07, 0.03.", "The electrons with a U may settle in several states, and this is the lowest that a search found in this cell."]}, "run_times": {"relaxation_and_ground_state": ["r²SCAN+U single point, 13 runs: from 33 s (18 atoms, 3×3×3 k-mesh, spin-polarised, light settings) to 2.0 min (18 atoms, 3×3×3 k-mesh, spin-polarised) on 4 vCPUs, summing to 15 min.", "r²SCAN+U single point, 13 runs (spin-polarised): from 14 s (36 atoms, 18 k-points, light settings) to 3.4 min (36 atoms, 64 k-points) on 16 vCPUs, summing to 15 min.", "r²SCAN+U search for the lowest filling of the orbitals, 2 runs (spin-polarised, light settings): 81 s (36 atoms, 4 k-points) and 6.5 min (18 atoms, 2×2×2 k-mesh) on 4 vCPUs.", "r²SCAN+U relaxation (18 atoms, 3×3×3 k-mesh, spin-polarised, 8 steps): 2.8 min on 16 vCPUs (Intel Xeon).", "r²SCAN+U single point with band energies, 3 runs (36 atoms, spin-polarised): from 86 s (12 k-points, bands at 10 k-points) to 6.8 min (64 k-points, bands at 56 k-points) on 16 vCPUs (Intel Xeon), summing to 11 min.", "r²SCAN+U+SOC single point with band energies (36 atoms, 12 k-points, bands at 10 k-points): 11 min on 16 vCPUs (Intel Xeon).", "Together these used 12 vCPU-hours."]}}